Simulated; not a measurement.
{"formula": "Ca3Pd8In", "space_group": "R3m", "property": "orbital make-up of the electronic states", "method": {"name": "r²SCAN, with Löwdin's projections of the states", "program": "our DFT code", "known_error": "In our tests on 61 crystals, our DFT code and VASP agreed within 0.05 eV on a centre and 1 point on a share nine times in ten, but another choice of orbitals often changes a share by 10 to 60% of itself, and typically moves a centre by 0.1 eV, or by 0.3 for an early metal's d and 0.7 for a metal's p."}, "notes": ["Our DFT code projects the states on free atoms' orbitals, made orthogonal by Löwdin's method, and our own script averages over energy, so counts and shares are approximate.", "A shell's centre is the mean energy of the middle 80% of its filled states, over all its element's atoms, and its marks are the means around their 10% and 90% points. Its count includes its share of the bonds, so a formally empty shell has one too.", "Energies are from the Fermi level, and states are counted down to −12 eV, or −17 for In 5s and In 5p. A shell may have gaps between its marks, so its centre is a mean and needn't be a level. Weight in a distant band can pull a mark far out, and the centre too.", "Densities of states are of both spins, and are converged to about 5%, except beside narrow peaks and in dips. Those at the Fermi level are averaged over about 0.1 eV, so beside a steep edge they take in its tail.", "The rest of the states lies in shells that aren't named, such as most elements' outer s, or in no orbital, as between the atoms. Most metals' empty p shells aren't projected on, so their neighbours' counts and shares take in part of that weight.", "The empty d shell of Ca is projected on for the shares, and not for the counts.", "The d shell of Ca is wide enough to take in part of the neighbours' states, so its weight at the Fermi level can be too high.", "These states are calculated without spin–orbit coupling, which would split In 5p."], "structure": {"cell": {"a": 5.383, "c": 26.436}, "sites": [["Ca", "3a", 0, 0, 0], ["Ca", "3a", 0, 0, 0.1276], ["Ca", "3a", 0, 0, 0.5071], ["Pd", "3a", 0, 0, 0.3153], ["Pd", "3a", 0, 0, 0.8156], ["Pd", "9b", 0.1665, 0.8335, 0.8996], ["Pd", "9b", 0.1676, 0.8324, 0.3982], ["In", "3a", 0, 0, 0.6295]], "relaxed_in": "r²SCAN", "starting_structure": "a calculated one from the Alexandria database"}, "values": {"filled_shells": {"Pd 4d": {"electrons_per_atom": 9.4, "centre_eV": -2.74, "lower_mark_eV": -4.3, "upper_mark_eV": -1.1}, "In 5s": {"electrons_per_atom": 1.5, "centre_eV": -5.0, "lower_mark_eV": -7.0, "upper_mark_eV": -0.5}, "In 5p": {"electrons_per_atom": 2.0, "centre_eV": -3.23, "lower_mark_eV": -4.7, "upper_mark_eV": -1.0}}, "states_at_the_fermi_level_per_eV_per_atom": 0.42, "mean_states_per_eV_per_atom_in_ranges_from_the_fermi_level": {"−1.5 to 0 eV": 0.8, "−0.3 to 0 eV": 0.46, "0 to 0.3 eV": 0.36, "0 to 1.5 eV": 0.39}, "shares_at_the_fermi_level_percent": {"Pd 4d": 74, "Ca 3d": 6, "In 5p": 4, "In 5s": 1, "the rest": 15}, "states_at_the_fermi_level_per_eV_per_atom_of_its_element": {"Ca 3d": 0.11, "Pd 4d": 0.46, "In 5s": 0.047, "In 5p": 0.19}}, "ground_state": {"method": "r²SCAN", "program": "our DFT code", "energy_above_hull_meV_per_atom": 37, "magnetic_order": "none"}, "notes_on_the_results": {"notes": ["Within 1.5 eV of the Fermi level the density of states, per eV and atom and averaged over about 0.1 eV, is highest (2.14) at the lower end of that range. Within 1.5 eV of the Fermi level it is lowest (0.32) at +0.25 eV."]}, "run_times": {"this_property": ["Our DFT code, r²SCAN single point with density of states, 2 runs (12 atoms, 8×8×8 k-mesh, 14×14×14 k-mesh for the density of states): 97 to 98 s each on 16 vCPUs (AMD EPYC).", "Of these, the runs added for the analysis of the shells (methods run: r²SCAN) used 26 vCPU-minutes.", "Of these, the runs added for the analysis of the Fermi level (methods run: r²SCAN) used 26 vCPU-minutes.", "A calculation may also rest on runs that weren't added for it."]}}